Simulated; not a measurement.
{"formula": "PbSe2", "space_group": "I4/mcm", "property": "vacancy", "of": {"defect": "Pb vacancy", "charge": 0}, "method": {"name": "r²SCAN+rVV10 supercell, relaxed in a fixed cell", "program": "dft", "known_error": "In 25 pure metals the vacancy's energy was 0.3 eV from the measured one on average and up to 1.1 eV off; no alloy or metallic compound was checked, and of magnetic compounds only two oxides, whose O vacancies were 0.3 and 0.9 eV too high."}, "notes": ["The values leave out spin–orbit coupling."], "caution": "The crystal's structure or ground state is in some doubt; see the notes after the results.", "values": {"formation_energy_with_its_atom_put_in_its_element_eV": null, "element_as": null, "change_of_net_moment_muB": null}, "structure": {"cell": {"a": 6.445, "c": 7.728}, "sites": [["Pb", "4a", 0, 0, 0.25], ["Se", "8h", 0.1303, 0.6303, 0]], "relaxed_in": "r²SCAN+rVV10", "starting_structure": "a calculated one from the Materials Project"}, "ground_state": {"method": "r²SCAN+rVV10", "program": "dft", "energy_above_hull_meV_per_atom": 30, "magnetic_order": "none"}, "notes_on_the_results": {"notes": ["Its energy isn't settled. The electrons or holes that it frees crowd the bands of so small a supercell, which can make its energy far too high. In a supercell of 60 atoms that repeats every 10.9 Å, the calculation gave 1.84 eV for the vacancy, against fcc Pb (space group Fm-3m). A lone vacancy's energy in this crystal may be very different, so nothing here counts as a value. A learned potential (PET-OMat) gave DFT its first guess.", "The remaining notes are on the crystal's structure and ground state.", "The ground state's bands, in r²SCAN+rVV10, touch or overlap only slightly, and that functional can close a real gap."]}, "run_times": {"this_property": ["The learned potential PET-OMat, relaxations of a supercell with a vacancy (59 atoms, 1 defect position): 43 s on 16 vCPUs (Intel Xeon).", "r²SCAN+rVV10 relaxation in a fixed cell, 2 runs (8 k-points): 64 s (59 atoms, 4 steps) and 74 s (60 atoms, 5 steps) on 16 vCPUs (AMD EPYC).", "r²SCAN+rVV10 single point, 5 runs: from 14 s (6 atoms, 360 k-points) to 2.4 min (59 atoms, 36 k-points) on 16 vCPUs (AMD EPYC), summing to 6.7 min.", "r²SCAN+rVV10 single point (6 atoms, 80 k-points): 10 s on 4 vCPUs (AMD EPYC).", "Together these used 2.6 vCPU-hours.", "Its runs, timed or not, include those on the perfect crystal, but not any shared ones behind its element's energy."]}}